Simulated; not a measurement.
{"formula": "Cu2GaAlO4", "space_group": "P-3m1", "property": "point defect", "of": {"defect": "O vacancy", "site": ["O", "2d", "1/3", "2/3", 0.0905]}, "method": {"name": "HSE06 supercell at one k-point, with the atoms held where r²SCAN left them after a search in PBEsol, and corrected for its size", "program": "VASP 6.6.1, with our DFT code for the band gap and the permittivities, and pydefect 0.10.1 for the correction", "known_error": "Seven anion vacancies' levels were 0.5 eV from measured ones on average."}, "notes": ["The remaining notes are on the crystal's structure and ground state.", "r²SCAN binds monovalent Cu in oxides too weakly against divalent Cu and the metal, by about 0.1 eV for each Cu atom in our test against measurement. So it makes Cu₂O unstable against CuO and Cu, though the real one is stable.", "r²SCAN puts Cu's and Ag's filled d levels too high, so such a compound's gap is typically 0.8 to 1.5 eV too narrow, and can close."], "caution": "Some of these results are doubtful; see the notes after them.", "values": {"host_band_gap_eV": 2.89, "stable_charges": null, "transition_levels": [{"charges": "+2/0", "above_valence_band_eV": null, "below_conduction_band_eV": null}]}, "structure": {"cell": {"a": 2.905, "c": 11.375}, "sites": [["Cu", "2d", "1/3", "2/3", 0.2534], ["Ga", "1a", 0, 0, 0], ["Al", "1b", 0, 0, 0.5], ["O", "2d", "1/3", "2/3", 0.0905], ["O", "2d", "1/3", "2/3", 0.4167]], "relaxed_in": "r²SCAN", "starting_structure": "a calculated one from the Open Quantum Materials Database"}, "ground_state": {"method": "r²SCAN", "program": "our DFT code", "energy_above_hull_meV_per_atom": 10, "magnetic_order": "none"}, "notes_on_the_results": {"notes": ["Charges from +2 to 0 were calculated, in a supercell of 96 atoms whose images lie 10.1 Å apart. There, at one mean-value k-point, away from Γ, VASP relaxed eight defect structures with PBEsol, and then, with r²SCAN, the best at each charge that the defect held. A relaxation stops, often at its first step in the second functional, once it is predicted to gain under 4 meV more in the first or 8 meV in the second, and that gain is counted. One that runs out of steps may have up to 50 meV left. The size correction (after Kumagai and Oba) uses a static permittivity of 6.8 to 10.7 by axis. Of two sites it is on the one that is lowest at a charge of +2, by 0.42 eV in PBEsol. Its other charges were started only there, and on another site its levels may differ.", "VASP then ran HSE06 on two of the defect's structures and on the perfect cell, with the atoms held. Those are the states that were stable in r²SCAN or might become so, and the hybrid hasn't tested any other charge. The valence-band top is the perfect cell's highest level, moved by r²SCAN's step from its k-point to the true top, and the gap of 2.9 eV is HSE06's by our DFT code.", "As the Fermi level rises through the gap, the defect's charge seems to go from +2 to 0. (+2/0) isn't settled: at a charge of +1, not every starting structure settled in the search for a distortion that traps its electron. Whatever that state's energy, the charges +2 and 0 cross 0.34 eV above the valence-band top and 2.55 eV below the conduction-band bottom. The charge of 0 may not be stable at all, since the state at a charge of +1 may lie lower. No negative state was found to be stable in the gap.", "Counting from the valence-band top, the study from r²SCAN's energies, in the same gap, has (+2/0) unsettled at 0.50 eV.", "At a charge of +2, its nearest Cu (at first 1.85 Å away) moves about 0.05 Å inwards, and its 3 nearest Ga (at first 1.97 Å away) move about 0.15 Å outwards. At a charge of 0, its nearest Cu (at first 1.85 Å away) moves about 0.3 Å inwards, and its 3 nearest Ga (at first 1.97 Å away) move about 0.1 Å inwards.", "No run was made at a negative charge, since the search stops where PBEsol shows no level of the defect's own for more electrons, so such a state isn't ruled out. Not every starting structure settled in the search for a distortion that traps an electron at a charge of +2, so a lower state at a charge of +1 may have been missed.", "HSE06 often makes so wide a gap too narrow, by a few tenths of an eV or, in the widest, by over 2 eV, so levels may lie further from one edge or both than is given, and one just inside the true gap may be missed."]}, "run_times": {"this_property": ["Our DFT code, r²SCAN single point (8 atoms, 128 k-points): 5 s on 4 vCPUs (AMD EPYC).", "Our DFT code, HSE06 single point with band energies (8 atoms, 128 k-points, bands at 3 k-points): 24 s on 16 vCPUs (AMD EPYC).", "Our DFT code, r²SCAN single point with band energies (8 atoms, 300 k-points, bands at 4 k-points): 7 s on 4 vCPUs (AMD EPYC).", "Our DFT code, r²SCAN DFPT Γ-point phonons, permittivity and Born charges with their ground state (8 atoms, 225 k-points, further k-points of its own for the field's response): 20 s on 16 vCPUs (AMD EPYC).", "pydefect, finite-size charge corrections, 7 runs: 2 to 3 s each on 4 vCPUs (AMD EPYC), summing to 20 s.", "Its runs, timed or not, include those on the perfect crystal, and the semilocal search for the defect's structures."]}}